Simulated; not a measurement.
{"what": "Modifying a surface, as before an etch: added N, on a rearranged form of bare C54-TiSi₂(001)", "coverage": "18 N atoms in the cell, which is 11.5 per nm², or 9/4 for each (1×1) cell of the unreconstructed face", "series": "The coverage changes, through 1, 6, 8, 12, 18 and 24 in the cell.", "method": "Plane-wave PAW DFT in our DFT code, with a smooth cutoff centred on 570 eV, a Γ-centred 3×3 mesh, a dipole correction, and Gaussian smearing of 0.2 eV, extrapolated to zero. Slabs and gases were relaxed in r²SCAN+rVV10. RPBE and rev-vdW-DF2 are single points on the r²SCAN+rVV10 structures and lattice, and of those only rev-vdW-DF2 has dispersion. The cell keeps the untreated lattice, so a modified layer can be strained. Energies have no zero-point, thermal or spin–orbit terms, and none is a barrier. Each slab's energy had a search for lower electronic states, spin-polarised ones included. Each gas is the lowest of a few shapes, in each functional's own lowest spin, which needn't be the measured ground state.", "starting_surface": "Ti₃₂Si₆₄, over 156.7 Å². The slab was cut from the bulk crystal, with 4 atomic layers. The lowest 2 are held at the bulk's places. This four-layer slab takes a slight (2×1) distortion, which is calculated and not a measured one. All that, and any count in its name, describes the surface as it was first made. A further search with nothing added, on learned potentials and then in DFT, found a rearranged form, which is the start here. Its energy against the first, in eV a cell, is -1.05 in r²SCAN+rVV10, -0.67 in RPBE and -0.69 in rev-vdW-DF2. Back bonds broken: 12 Si–Ti and 5 Si–Si. New ones: 1 Ti–Ti, 6 Si–Si and 7 Si–Ti. Atoms other than H, N, O, S and halogens that lie over 1.2 Å from the first places that they best match: 5 Si (up to 3.8 Å; 1 lifted, by up to 1.5) and 2 Ti (up to 3.9 Å). Its top, from which heights count, lies 1.5 Å above the first form's. A real surface needn't have this form.", "search": "Basin hopping with short anneals, on the learned potentials PET-MAD-XS and PET-MAD-S (1.6), which have no spin, tried 12,419 structures, with the added atoms on the surface, in its bonds and beneath it. From the lowest, 200 more were tried on another learned potential. The lowest from a search that began on the surface as it was first made was a start and a candidate too. The lowest structures at a neighbouring coverage (after a further search) and with other added elements were also tried here, first on a learned potential. The structure shown was missed by this coverage's own search, and found by a further search from a neighbouring coverage's lowest. The surface's own atoms could move, but none was added or lost. A structure didn't count if a molecule had come off, if two like added atoms had bonded, if one lay among the held atoms, or if it stood over 6 Å above the starting top. DFT calculated 23 of them and relaxed 16, with PET-MAD-S choosing the optimiser's steps. DFT ranked them without spin, apart from the few that had a search for lower states, and then tried 21 of the others again with spin. The lowest in this cell needn't be the real surface's form, nor one that it can reach.", "known_errors": "This surface's values haven't been checked against measurements. On elemental metals, r²SCAN+rVV10 overbound 14 measured adatoms by a mean 12% of their bonds (0.41 eV), and RPBE erred by 5%. Against nine measured enthalpies of reactions among main-group gases, the bare electronic energies were off by a mean 2% (0.16 eV) in r²SCAN+rVV10, 8% in RPBE, 5% in rev-vdW-DF2 and 2% in HSE06. Against four of tungsten's fluorides, which also lack spin–orbit coupling, r²SCAN+rVV10 overbound by a mean 7% (0.9 eV). Removal energies haven't been checked against measurements, and aren't etch rates. They can jump by several eV between coverages, with how well the hole heals. Of about 1,600 whose remaining atoms another calculation also reached, a fifth were over 10% lower with the rest in its lowest known form. RPBE's removal energies can be far below the others'. In one test each on Si, TiN and HfO₂, relaxing the slabs in RPBE at its own volume raised them by 1, 5 and 19% (up to 0.65 eV), which closed under a fifth of that difference. A second search, twice as hard and from another seed, ended over 0.05 eV a cell above or below the first in 3 of 78 plain overlayers, and in 33 of 76 rebuilt layers. Those 33 differed by a median 3% of the mean reaction energy (0.04 eV), and four by over 10%. On the same structures and one k-point, VASP differed from our DFT code by a mean 0.7% in both 173 reaction energies (0.01 eV) and 100 removal energies (0.03 eV). Lower structures can still have been missed. A rebuilt layer's shift of levels depends on the structure that its search ended in, which all the methods share. In 76 such layers a second search moved it by a mean 22% (0.24 eV) in r²SCAN+rVV10, and by up to 2 eV, with a change of sign. It moved 78 plain overlayers' shifts by a mean 4%, and seven of those by 0.05 to 0.5 eV.", "lowest_structure_in_r²SCAN+rVV10": "Back bonds broken in the cell: 37. Added atoms that lie beneath a neighbour: 5. Atoms other than H, N, O, S and halogens that lie over 1.2 Å from the starting places that they best match: 5 Si (up to 2.8 Å) and 3 Ti (up to 3.8 Å; 1 lifted by over 1.5 Å, and at most 2.3). With so many moved, another matching of the atoms could give far fewer broken and new bonds. New bonds among the surface's own atoms: 4 Si–Si and 6 Si–Ti. These changes count from the rearranged start. Of the back bonds of the surface as it was first made it breaks fewer (36), so some may only undo that rearrangement.", "reaction_energies_eV (negative is downhill)": [{"reaction": "1/2 N₂(g) → N(surface)", "mean_from_the_starting_surface": {"r²SCAN+rVV10": -1.71, "RPBE": -1.01, "rev-vdW-DF2": -1.52}, "methods_on_its_sign": "they agree", "mean_from_12_to_18_in_the_cell": {"r²SCAN+rVV10": -1.82, "RPBE": -1.14, "rev-vdW-DF2": -1.64}}, {"reaction": "N(g) → N(surface)", "mean_from_the_starting_surface": {"r²SCAN+rVV10": -6.5, "RPBE": -6.07, "rev-vdW-DF2": -6.68}, "methods_on_its_sign": "they agree"}, {"reaction": "NH₃(g) → N(surface) + 3/2 H₂(g)", "mean_from_the_starting_surface": {"r²SCAN+rVV10": -0.71, "RPBE": -0.21, "rev-vdW-DF2": -0.68}, "methods_on_its_sign": "they agree"}], "taking_off_an_atom": {"about": "The energy to take one atom of the surface into the gas, alone or with ligands from within 5 Å. PET-MAD-S ranked up to 12 unlike atoms that have enough within that reach, mostly with only their own and the nearest others, and DFT relaxed what the easiest of those left behind. That had no further search, so each value is an upper bound on its reaction's energy in this cell. A lone atom was taken from a modified site. Bonds and moves are net changes, since a like atom can drop into the hole. Only these products were tried.", "from_this_surface": [{"leaves_as": "Ti(g)", "its_unpaired_electrons_in_r²SCAN+rVV10": 4, "energy_eV": {"r²SCAN+rVV10": 6.35, "RPBE": 6.15, "rev-vdW-DF2": 6.82}, "methods_on_the_sign": "they agree", "bonds_cut": {"Si–Ti": 8, "Ti–N": 1}, "atoms_tried": 8, "largest_move_of_the_rest_Å": 0.85}], "from_the_starting_surface": [{"leaves_as": "Ti(g)", "its_unpaired_electrons_in_r²SCAN+rVV10": 4, "energy_eV": {"r²SCAN+rVV10": 6.74, "RPBE": 6.46, "rev-vdW-DF2": 7.1}, "methods_on_the_sign": "they agree", "bonds_cut": {"Ti–Ti": 1, "Si–Ti": 6}, "atoms_tried": 8, "largest_move_of_the_rest_Å": 0.59}]}, "the_modified_layer": {"about": "All in r²SCAN+rVV10, as means over each group. For the surface's own atoms, two numbers are the values before and after the modification. Bonds are judged by distance. A back bond joins two of the starting surface's atoms, other than H and terminal groups, and counts as broken once it's 25% longer or another atom has gone into it. ICOHP (more negative for a stronger covalent bond, and not a bond energy) and the bond order ICOBI come from our DFT code's own, still provisional projection, and compare only between bonds of the same elements. Bader's charges are left out where their basins are in doubt. Löwdin's depend on the projection, and show only trends.", "added_atoms": [{"atoms": "11 N, bonded to 2 Si and 1 Ti", "height_over_those_Å": 0.64, "Bader_charge_e": -2.15, "Löwdin_charge_e": -0.93, "N–Si": {"length_Å": 1.721, "range_Å": [1.66, 1.78], "ICOHP_eV": -8.52, "ICOBI": 0.85}, "N–Ti": {"length_Å": 2.024, "range_Å": [1.91, 2.1], "ICOHP_eV": -3.88, "ICOBI": 0.7}}, {"atoms": "2 N, bonded to 2 Si and 2 Ti, with at least one of those over 0.6 Å above it", "height_over_those_Å": -0.09, "Bader_charge_e": -2.13, "Löwdin_charge_e": -0.96, "N–Ti": {"length_Å": 2.042, "range_Å": [1.98, 2.12], "ICOHP_eV": -3.67, "ICOBI": 0.57}, "N–Si": {"length_Å": 1.776, "ICOHP_eV": -6.92, "ICOBI": 0.65}}, {"atoms": "2 N, bonded to 2 Si and 1 Ti, with at least one of those over 0.6 Å above it", "height_over_those_Å": 0.03, "Bader_charge_e": -2.07, "Löwdin_charge_e": -0.92, "N–Ti": {"length_Å": 1.896, "ICOHP_eV": -4.94, "ICOBI": 1.0}, "N–Si": {"length_Å": 1.709, "ICOHP_eV": -8.44, "ICOBI": 0.78}}, {"atoms": "2 N, bonded to 2 Si and 2 Ti", "height_over_those_Å": 0.5, "Bader_charge_e": -2.21, "Löwdin_charge_e": -0.92, "N–Ti": {"length_Å": 2.111, "range_Å": [1.98, 2.26], "ICOHP_eV": -3.04, "ICOBI": 0.49}, "N–Si": {"length_Å": 1.722, "ICOHP_eV": -8.24, "ICOBI": 0.77}}, {"atoms": "1 N, bonded to 2 Si and 3 Ti, with at least one of those over 0.6 Å above it", "height_over_those_Å": 0.34, "Bader_charge_e": -2.16, "Löwdin_charge_e": -0.89, "N–Ti": {"length_Å": 2.23, "range_Å": [2.05, 2.37], "ICOHP_eV": -2.37, "ICOBI": 0.4}, "N–Si": {"length_Å": 1.834, "range_Å": [1.77, 1.89], "ICOHP_eV": -6.67, "ICOBI": 0.71}}], "lowest_and_highest_added_atom_over_the_starting_top_Å": [-1.57, 0.99], "mean_distance_to_the_nearest_like_added_atom_Å": {"N": 2.67}, "the_surface's_atoms": [{"atoms": "4 Si, bonded to 1 N of the added atoms", "rise_Å": -0.14, "Bader_charge_e": [-0.64, 0.38], "change_of_Löwdin_charge_e": 0.51, "back_bonds_an_atom": {"before": 6.0, "kept": 4.5, "broken": 1.5, "new": {"Si": 1.2, "Ti": 0.8}}, "kept_back_bonds": {"to": "Si, Ti", "length_Å": [2.634, 2.653], "ICOHP_eV": [-2.21, -1.85], "ICOBI": [0.416, 0.298]}}, {"atoms": "2 Si, bonded to 2 N of the added atoms", "rise_Å": 0.28, "Bader_charge_e": [-0.68, 1.46], "change_of_Löwdin_charge_e": 0.89, "back_bonds_an_atom": {"before": 5.5, "kept": 3.0, "broken": 2.5, "new": {"Ti": 0.5}}, "kept_back_bonds": {"to": "Si, Ti", "length_Å": [2.567, 2.564], "ICOHP_eV": [-2.72, -2.61], "ICOBI": [0.456, 0.396]}}, {"atoms": "4 Si, bonded to 3 N of the added atoms", "rise_Å": 0.29, "Bader_charge_e": [-0.68, 2.5], "change_of_Löwdin_charge_e": 1.35, "back_bonds_an_atom": {"before": 5.5, "kept": 2.2, "broken": 3.2}, "kept_back_bonds": {"to": "Si, Ti", "length_Å": [2.529, 2.673], "ICOHP_eV": [-2.73, -2.1], "ICOBI": [0.448, 0.293]}}, {"atoms": "4 Si, bonded to 4 N of the added atoms", "rise_Å": 0.7, "Bader_charge_e": [-0.5, 3.16], "change_of_Löwdin_charge_e": 1.66, "back_bonds_an_atom": {"before": 4.8, "kept": 0.8, "broken": 4.0, "new": {"Ti": 0.2}}, "kept_back_bonds": {"to": "Ti", "length_Å": [2.673, 2.731], "ICOHP_eV": [-2.16, -0.35], "ICOBI": [0.508, 0.053]}}, {"atoms": "7 Ti, bonded to 1 N of the added atoms", "rise_Å": 0.0, "Bader_charge_e": [1.27, 1.35], "change_of_Löwdin_charge_e": 0.09, "back_bonds_an_atom": {"before": 8.6, "kept": 8.1, "broken": 0.4, "new": {"Ti": 0.1, "Si": 0.4}}, "kept_back_bonds": {"to": "Si, Ti", "length_Å": [2.685, 2.707], "ICOHP_eV": [-1.64, -1.55], "ICOBI": [0.321, 0.298]}}, {"atoms": "2 Ti, bonded to 2 N of the added atoms", "rise_Å": -0.01, "Bader_charge_e": [1.18, 1.51], "change_of_Löwdin_charge_e": 0.22, "back_bonds_an_atom": {"before": 7.0, "kept": 3.5, "broken": 3.5, "new": {"Si": 3.0}}, "kept_back_bonds": {"to": "Si, Ti", "length_Å": [2.702, 2.766], "ICOHP_eV": [-1.74, -1.26], "ICOBI": [0.423, 0.275]}}, {"atoms": "3 Ti, bonded to 3 N of the added atoms", "rise_Å": 0.1, "Bader_charge_e": [1.25, 1.72], "change_of_Löwdin_charge_e": 0.43, "back_bonds_an_atom": {"before": 7.0, "kept": 4.0, "broken": 3.0, "new": {"Si": 0.3, "Ti": 0.3}}, "kept_back_bonds": {"to": "Si", "length_Å": [2.599, 2.699], "ICOHP_eV": [-1.95, -1.34], "ICOBI": [0.419, 0.257]}}, {"atoms": "1 lifted Ti, bonded to 4 N of the added atoms", "rise_Å": 2.25, "Bader_charge_e": [1.29, 2.07], "change_of_Löwdin_charge_e": 0.72, "back_bonds_an_atom": {"before": 6.0, "kept": 1.0, "broken": 5.0, "new": {"Si": 1.0}}, "kept_back_bonds": {"to": "Si", "length_Å": [2.558, 2.691], "ICOHP_eV": [-2.68, -0.35], "ICOBI": [0.626, 0.062]}}], "broken_back_bonds_in_the_cell": 37}, "levels_eV": {"work_function_before_and_after": {"r²SCAN+rVV10": [4.5, 4.53], "RPBE": [4.3, 4.33], "rev-vdW-DF2": [4.58, 4.71]}, "its_change": {"r²SCAN+rVV10": 0.03, "RPBE": 0.04, "rev-vdW-DF2": 0.12}}, "other_structures": {"others_that_r²SCAN+rVV10_relaxed_to_within_0.01_to_0.2_eV_a_cell": 1, "some_with_other_sites_or_bonds (which needn't be the next lowest)": [{"r²SCAN+rVV10_energy_above_this_one_eV_a_cell": 0.42, "added_atoms": "10 N bonded to 2 Si and 1 Ti; 8 N bonded to 2 Si and 2 Ti, with at least one of those over 0.6 Å above it. Broken bonds of the surface's own: 43. New ones: 10."}, {"r²SCAN+rVV10_energy_above_this_one_eV_a_cell": 0.49, "added_atoms": "11 N bonded to 2 Si and 1 Ti; 2 N bonded to 2 Si and 1 Ti, with at least one of those over 0.6 Å above it; 2 N bonded to 2 Si and 2 Ti; 2 N bonded to 2 Si and 2 Ti, with at least one of those over 0.6 Å above it; 1 N bonded to 2 Si and 3 Ti. Broken bonds of the surface's own: 37. New ones: 11."}]}, "structure": {"about": "Relaxed in r²SCAN+rVV10, in Cartesian Å, and without its 48 deepest atoms.", "cell": [[12.547, 0.0, 0.0], [-1.763, 12.492, 0.0], [0.0, 0.0, 26.0]], "added": ["N 4.61 12.46 10.97", "N 0.66 11.25 10.64", "N 11.27 8.96 9.93", "N 4.43 1.00 9.74", "N 3.48 10.56 9.67", "N 12.21 0.24 9.67", "N 6.36 10.29 9.47", "N 6.61 2.79 9.42", "N 0.64 3.85 9.34", "N 1.43 8.75 9.30", "N 5.45 5.75 9.29", "N 2.54 5.91 9.24", "N 1.87 1.20 9.19", "N -0.86 6.34 8.60", "N 6.83 0.12 8.49", "N 4.04 8.15 8.47", "N 3.40 3.28 8.47", "N -0.38 10.88 8.41"], "others": ["Ti 2.60 11.88 10.72", "Si 10.61 7.40 9.75", "Si 6.13 1.18 9.73", "Si 0.19 9.81 9.72", "Si 5.03 11.33 9.71", "Si -0.45 12.18 9.61", "Si 2.09 4.38 8.64", "Si 4.03 6.45 8.63", "Ti 0.22 1.98 8.62", "Si 2.84 9.40 8.60", "Si 3.36 1.55 8.54", "Si 9.30 12.39 8.46", "Si -0.61 4.59 8.44", "Ti 5.26 3.94 8.44", "Ti 1.06 7.06 8.43", "Si 7.88 3.46 8.41", "Ti 10.29 9.91 8.39", "Si 10.16 3.01 8.39", "Si 7.67 10.71 8.38", "Si 6.91 6.16 8.37", "Ti 9.48 5.52 8.35", "Ti 5.94 8.73 8.30", "Si 8.62 7.95 8.28", "Ti 8.67 0.87 8.22", "Ti 6.38 0.06 6.48", "Ti -0.07 10.93 6.46", "Si 2.65 10.46 6.39", "Si 3.59 0.51 6.37", "Si 1.80 5.62 6.34", "Ti -0.87 6.21 6.34", "Ti 3.62 7.85 6.33", "Si 4.43 5.32 6.31", "Ti 10.77 1.53 6.31", "Ti 2.77 3.18 6.30", "Si 0.04 3.61 6.29", "Si 8.04 2.16 6.26", "Si 0.98 1.03 6.26", "Si 9.84 11.40 6.26", "Ti 7.20 4.70 6.25", "Si 6.33 7.27 6.25", "Si 9.91 4.15 6.24", "Si 7.26 11.94 6.24", "Si 8.98 6.77 6.24", "Si 10.77 8.85 6.23", "Ti 8.05 9.37 6.23", "Si 0.89 8.30 6.22", "Si 5.51 2.53 6.21", "Si 5.33 9.95 6.20"]}, "run_times": ["r²SCAN+rVV10 relaxation of the starting surface in our DFT code, with other functionals' single points, 2 runs (96 atoms): 1,681 to 2,673 s each on 16 vCPUs (AMD EPYC, Intel Xeon).", "r²SCAN+rVV10 relaxations of a gas in our DFT code, with other functionals' single points, 5 runs (1 to 4 atoms): 29 to 352 s each on 8 vCPUs (AMD EPYC, Intel Xeon).", "r²SCAN+rVV10 relaxations with the treatment undone, in our DFT code (96 atoms): 175 s on 32 vCPUs (AMD EPYC).", "r²SCAN+rVV10 relaxations of the surfaces that products leave behind, in our DFT code, with other functionals' single points, 2 runs (95 to 113 atoms): 2,373 to 4,772 s each on 32 vCPUs (AMD EPYC 9755, Intel Xeon).", "basin hopping on the learned potentials PET-MAD-XS and PET-MAD-S (1.6), 5 runs (114 atoms): 2,062 to 4,624 s each on 16 vCPUs (AMD EPYC, Intel Xeon).", "random changes to structures, with no calculation: 8 s on 4 vCPUs (Intel Xeon).", "relaxations with a learned potential, and not DFT, 2 runs (114 atoms): 3 to 23 s each on one shared H100.", "r²SCAN+rVV10 relaxations of a coverage's candidates in our DFT code, with other functionals' single points, 4 runs (114 atoms): 1,387 to 6,756 s each on 32 vCPUs (AMD EPYC)."]}